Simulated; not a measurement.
{"film": "Ru", "face": "Ru(10-15)", "precursor": "Ru(dmpd)2", "co_reactants": ["O3", "H2"], "abbreviations": {"dmpd": "2,4-dimethylpentadienyl, C7H11", "Hdmpd": "2,4-dimethyl-1,3-pentadiene, C7H12"}, "about": "A calculated cycle of thermal atomic layer deposition (ALD), in growth on one face of the film itself, so it says nothing of nucleation on another material. Its values are calculated, and use a measurement only where they say so. The precursor and the process may never have been tried, and volatility wasn't calculated. * marks an adsorbed species, (g) a gas and (s) a solid. Formulas show which atoms are joined, and no multiple bonds.", "caveat": "In rev-vdW-DF2's tests of this slab with Cl, CO and an adatom, a finer k-mesh than the energies' moved an energy of adsorption by up to 0.01 eV (0.6%), a wider cell (where the site was the same) by 0.01 eV (0.6%), and more held layers by 0.13 eV (7.0%), where the percentages are of those energies' mean size.", "series": ["Thermal ALD on Ru(10-15) with O3 and then H2, in which the metal's precursor changes", "Thermal ALD on Ru(10-15) from Ru(dmpd)2, in which the co-reactant changes", "Thermal ALD from Ru(dmpd)2 and O3 and then H2, in which the film or its face changes"], "conditions": "Ru(dmpd)2 at 10 Pa for 2 s, then O3 at 100 Pa for 10 s, then H2 at 100 Pa for 10 s, each followed by 5 s in vacuum.", "method": {"slab": "The slab was cut from the crystal at rev-vdW-DF2's lattice (a = 2.711, c = 4.276 Å), and is 7.2 Å thick, with its lowest 50% of atoms held. It has narrow (0001) terraces, between steps of both close-packed sorts.", "dft": "Plane-wave PAW DFT in our DFT code. Each adsorbed fragment and each step was calculated alone on a slab about 11 to 14 Å wide. Learned potentials proposed poses and paths, and rev-vdW-DF2 gave the structures and the adsorbates' harmonic vibrations. r²SCAN+rVV10, optB88-vdW and RPBE are single points on those. optB88-vdW is close kin to rev-vdW-DF2, so their agreement shows little. RPBE has no dispersion, and can leave a molecule unbound on those structures, which acts as a false barrier to its landing, so its kinetics means little for bulky precursors.", "network": "The steps were listed by rule: the loss of each ligand, the scissions of small fragments, chosen transfers of H and of ligands, and the ways to volatile products. A step outside that list may be faster. A metal complex or silane that any of our cycles doses is taken only in the pose in which it lands, even where a step makes it on the face. Some have a form that is lower by 0.2 to about 2 eV, so such a step can be far too slow. A larger ligand breaks down only by the one or two routes that a rough search with the learned potential PET-MAD found easiest, and takes H in one order. That choice matters: for one Ru precursor, adding other cycles' carbon fragments cut the growth 7 to 600 times, and the precursor's own deposition thousands of times.", "rates": "Harmonic transition-state theory, on the adsorbates' own modes less a saddle's lowest, with those under 50 cm⁻¹ raised to that, and ideal gases with their full entropy. There's no tunnelling, and equivalent paths count once. Diffusion and a molecule's landing in its adsorbed state are assumed to have no barrier. An atom joins or leaves a solid, with no barrier, as a bare adatom. On a flat face a lone one usually lies well above the solid, so the last ligand may leave more easily at a real step or island. A metal atom can also do so with one of the face's O, as at a kink, and in a further run with one halogen. Either can give etching, which may or may not be real. Where DFT's layers of a compound film's own elements, or of Al or Zn, gather into islands, atoms also pass straight between those and the solids, which can speed etching as well as growth, though a step's values are a lone adatom's. Other atoms first have to leave theirs.", "simulation": "Our own mean-field rate equations, with 15 sites a nm² and nothing fitted to measurements, ran from the clean face for up to 100 cycles. Residues can go on building up for thousands, so even a growth that isn't marked as still changing may later fall, or stop. By-products never return, one with a metal, Si or B but no C or H leaves no faster than its vapour pressure in that functional allows (where it isn't also a reactant, and the calculated solids and 100 Pa of O2 can make it up; RPBE's is often many powers of ten above the others', and can give false etching), and the face keeps its structure. In a cycle, residues stay on top and block the face, and a solid that their chemical potentials favour is only noted. The precursor was also run by itself, on the steps that all its cycles on this face share, and once more with its metal's carbides, nitrides, oxides and phosphides free to grow and one atomic layer of the film within reach. Any carbon of its own can also become graphite, with no barrier, in a third such run, and in no other. In those three its own O, and its N except on a nitride, are crowded as its other fragments are. No other solid has a surface of its own, so the model can miss the growth of an oxide that ends a real window. The cycles ended sooner only where they repeated exactly, or were very slow to integrate. Any others are marked as still changing if their deposit varied by over 5% plus 0.005 atoms a nm² in the last 30, unless they swing. A swing's mean can depend on the time steps. Bare foreign adatoms that are under 1e-20 a site name no solid, unless the face also holds islands of them, or bare carbon chains.", "crowding": "A fragment's binding weakens as in DFT's layers of it, or of one with the same two or more atoms other than H, and steeply beyond the densest, which a small cell can make too sharp for a large ligand. Any other, and NH3, is raised by the layer's spreading pressure times its van der Waals footprint, and if it's volatile by at most its binding. Any attraction in DFT's layers is left out, unless single atoms gather into islands. A gas with a calculated vapour pressure counts as volatile above 1e-4 Pa, a sharp switch that can itself start or stop the growth. Only this cycle's own layers lend their curves, so another cycle on this face may crowd the same fragment differently. A molecule that may lie on top of the layer takes almost no room, so one that evaporates slowly can pile up past a layer. A metal complex's saddle is raised as its reactants are, and any other by the mean of its two sides. There are no hydrogen bonds between unlike species, so NH3 and H2O are hindered too much. In 5678 of our rev-vdW-DF2 calculations of a fragment or a saddle in a layer of another, made after this rule was chosen, the mean rise was 0.52 eV, and 0.80 eV by this rule, whose mean error was 0.50 eV (77% of the rises' mean size). 40% of those layers were of O, CO, Cl or F, and 75% on pure metals. A full layer can jam, since a step's products need their whole size in it, which can give a false lack of growth. Growth can be very sensitive to those sizes: making one residue 7% smaller cut one cycle's a hundredfold, and giving fragments that differ only in H their own sizes, in place of one, moved some onsets by over 200 K, in several functionals alike. The model also assumes that H crowds only H, that bare metal atoms crowd only each other, that a co-reactant's own O, N, halogen, Si, B, Al or Zn species crowd only each other (but for O beside a halide or oxide precursor), and that all the rest crowd each other. In DFT's layers those groups do crowd each other. The assumption stands in for a real layer's defects and for reactions on top of it, so the groups' amounts can add up to more than a real face holds. One further run has a single group. Where a layer was calculated in two cells, and its lone fragment binds more strongly in the wider one than in the narrower, that gain is left out, as is any smaller repulsion. Here an adsorbed metal atom with two or more O and nothing else is crowded as those O are, since by its footprint it would take the place of a layer of O. DFT's few cells of such oxides among O crowd them less than that, so their escape may be underestimated."}, "checks_against_measurements": ["This model missed our pass mark against published processes (70% of each outcome right, and temperatures within 50 K, better than guessing their median and 75% in order). So did an earlier version, whose cases guided its changes. It ran at its own doses, on flat faces, and is fitted to no case, but wasn't built blind to any. Growth counted, self-limited or not, at any temperature that the paper tried, unless one foreign solid stayed favoured. The figures are rev-vdW-DF2's. Its new cases are too few for a pass. Of 6 processes that grew the metal, it grew it in 3, but all of those are just old cases with one more dose. In 6 that grew an oxide or a nitride, it grew no metal, but nothing else either. For 7 precursors, its temperatures of decomposition were a mean 219 K from the published ones (42% of the absolute temperature; +162 K with its sign), or 120 K (23%; +40 K) if their carbon can become graphite, against 85 K for guessing their median. Many of the published ones are only upper bounds, and one is disputed. On the old cases, which are no test of the changes, it grew the metal in 19 of the 24 that did (RPBE in 4, and rev-vdW-DF2 in 2 if every adsorbate crowds every other), and wrongly in 3 of the 11 that didn't. It was off by 78 K (16%; +58 K) in 18 lowest reported temperatures of growth, against 47 K for guessing, and by 267 K (50%; +255 K) in 8 of decomposition, or 126 K (24%; +37 K) with graphite, against 86 K. Temperatures outside 50 to 650 °C count as those ends, and without graphite 9 of the 15 precursors didn't decompose below 650 °C. Most of the processes that grew the metal burn the ligands of Ru, Rh or Ir, and none confirms the model's growth from a chloride, or of a silicide or an aluminide.", "Against the tabulated enthalpies of 26 whole reactions of 12 precursors (halides, carbonyls and RuO₄), for each molecule of precursor, the mean absolute error was 1.57 eV (47% of the mean size) in rev-vdW-DF2, 1.59 (47%) in r²SCAN+rVV10, 1.94 (57%) in optB88-vdW and 1.76 (52%) in RPBE. Every one was too far uphill in every method, so the methods' spread doesn't show this error. VASP repeated three of them in all but RPBE, and was a further 0.05 to 0.36 eV uphill (2% to 13% of the error). In rev-vdW-DF2, 93 differences between them of over 0.3 eV (5.1 on average) were 15% off, and 95% had the right sign. So rev-vdW-DF2 missed our pass mark (0.5 eV and 15%). For 3 that burn two precursors' ligands, the mean absolute error was 5.53 eV (8.9% of the mean size) in rev-vdW-DF2, 4.46 (7.1%) in r²SCAN+rVV10, 5.67 (9.1%) in optB88-vdW and 4.88 (7.8%) in RPBE. So rev-vdW-DF2 missed our pass mark (the same).", "Against 15 barriers of small molecules on Ru, Rh, Ir and NiAl, derived from measurements (three are those of functionals that match molecular beams, one of them RPBE), the mean absolute error was 0.41 eV (46% of the mean size) in rev-vdW-DF2, 0.50 (55%) in r²SCAN+rVV10, 0.35 (39%) in optB88-vdW and 0.16 (18%) in RPBE. On average rev-vdW-DF2 put the 7 from the gas 0.56 eV (77%) too low, the 5 splittings on the surface 0.29 eV (31%) too low and the 3 recombinations 0.28 eV (22%) too high. In rev-vdW-DF2, 29 differences between them of over 0.2 eV (0.87 on average) were 58% off, and 86% had the right sign. So rev-vdW-DF2 missed our pass mark (0.2 eV and 25%, with differences under 50% off and 85% right in sign). RPBE met it. Trends between faces are barely tested. No measured case had a halogen, a precursor or a large ligand, or was on Mo or a silicide.", "Against 9 binding energies of H, O and small molecules on Ru, Rh and Ir, derived from measurements, the mean absolute error was 0.33 eV (29% of the mean size) in rev-vdW-DF2, 0.49 (43%) in r²SCAN+rVV10, 0.33 (29%) in optB88-vdW and 0.29 (25%) in RPBE. In rev-vdW-DF2, all of them were too strong. RPBE's error is mostly that of NH₃ and two alkanes, which it binds too weakly or not at all. In rev-vdW-DF2, 7 differences between them of over 0.2 eV (0.61 on average) were 25% off, and 100% had the right sign. So rev-vdW-DF2 missed our pass mark (0.2 eV and 25%, with differences under 50% off and 85% right in sign). Trends between faces are barely tested. No measured case had a halogen, a precursor or a large ligand, or was on Mo or a compound."], "this_network": {"fragments": 93, "steps": {"with a saddle": 165, "with no saddle on their lowest proposed path": 2, "with an estimated top": 3}, "layers": 11}, "how_steps_are_given": "Each functional's list is the reaction energy and the barrier (electronic, in eV), and log10 of the rate constant per second at 200, 300 and 400 °C. All are for the bare face, and count from reactants that lie apart, so crowding changes them. A rate is the constant times each reactant's coverage, and a landing's is for one site at its dose's pressure. The bonds and the prefactor are rev-vdW-DF2's, and the prefactor goes with the electronic barrier at 300 °C. The lists of fastest steps rank only scissions, chosen transfers and desorption, and not additions or most other reverse steps, which may be faster.", "cycle": {"simulation": "rev-vdW-DF2's at 250 °C", "outcome": "self-limited growth", "its last cycle's balance for each Ru atom, to two figures, without traces but with side reactions, which an endless supply of gas can make huge": "Ru(dmpd)2(g) + 3.8e+06 O3(g) + 0.99 H2(g) → Ru(s) + 1.4 Hdmpd(g) + 3.9 CO2(g) + 0.28 CO(g) + 5.6e+06 O2(g) + 3.5 H2O(g)", "doubt": "For its gases to leave at 250 °C, the model's crowding has to weaken their binding: Hdmpd's by at least 1.1 eV. On a real face they may stay, or react in another way.", "route": "One closed route along that cycle's net flows, for one unit of Ru. Others run beside it, so its net reaction needn't be the balance. On balance this route takes up no O3.", "net": {"reaction": "Ru(dmpd)2(g) + H2(g) → Ru(s) + 2 Hdmpd(g)", "electronic energy, and free energy at 200, 300 and 400 °C with each gas at 1 bar, in eV": {"rev-vdW-DF2": [-1.22, -1.63, -1.75, -1.87], "r²SCAN+rVV10": [-1.2, -1.61, -1.74, -1.85], "optB88-vdW": [-1.25, -1.66, -1.78, -1.9], "RPBE": [-1.73, -2.14, -2.27, -2.38]}, "agreement": "The functionals agree on the sign at 300 °C, where they differ by up to 0.53 eV, or 28% of its mean size.", "by_other_methods": {"about": "Enthalpy at 298 K, partly from measurement. The gases and the solid's free atoms are in each method, in Gaussians, with rev-vdW-DF2's vibrations. The atoms condense by their elements' measured enthalpies of sublimation (CRC Handbook, 2000), and a compound forms from its elements in rev-vdW-DF2. It has no spin–orbit coupling, whose lowering of a heavy atom would put deposition further downhill. No rate or simulation uses it. Against the tabulated enthalpies of 12 reductions of gaseous halides and oxides by H₂, the mean absolute error was 0.46 eV (20% of the mean size) in ωB97M-V, 0.55 (23%) in ωB97M(2) and 0.35 (15%) in CCSD(T). So ωB97M-V missed our pass mark (0.5 eV and 15%). On the 26 reactions by which the slabs' methods were checked, the mean absolute error was 0.72 eV (21% of the mean size) in ωB97M-V, 0.85 (25%) in ωB97M(2) and 0.32 (9.4%) in CCSD(T). On the 3 that burn ligands, the mean absolute error was 1.68 eV (2.7% of the mean size) in ωB97M-V, 1.68 (2.7%) in ωB97M(2) and 0.32 (2.1%) in CCSD(T) (on the 1 that gave a value). No scored case had Rh or Ir.", "enthalpy_at_25_°C_eV": {"CCSD(T)": -0.94, "ωB97M-V": -1.52, "ωB97M(2)": -0.6}}}, "doses": [{"dose": "Ru(dmpd)2", "sum": "Ru(dmpd)2(g) + 2 H* → Ru(s) + 2 Hdmpd(g)", "steps": [{"step": "Ru(dmpd)2(g) → Ru(dmpd)2*", "rev-vdW-DF2": [-4.76, 0.0, 3.7, 3.6, 3.6], "r²SCAN+rVV10": [-5.45, 0.0, 3.7, 3.6, 3.6], "optB88-vdW": [-4.5, 0.0, 3.7, 3.6, 3.6], "RPBE": [-1.31, 0.0, 3.7, 3.6, 3.6]}, {"step": "Ru(dmpd)2* → Ru(dmpd)* + dmpd*", "note": "Its top is the highest of several saddles.", "rev-vdW-DF2": [-2.25, 0.26, 10.1, 10.5, 10.7], "r²SCAN+rVV10": [-2.39, 0.33, 9.4, 9.9, 10.2], "optB88-vdW": [-2.39, 0.22, 10.5, 10.8, 11.0], "RPBE": [-2.77, 0.17, 11.0, 11.2, 11.4], "bonds_at_the_saddle": "Ru–C 2.20 Å", "log10_prefactor": 12.7}, {"step": "Ru(dmpd)* → Ru* + dmpd*", "rev-vdW-DF2": [-0.26, 0.26, 9.8, 10.3, 10.6], "r²SCAN+rVV10": [-0.3, 0.26, 9.9, 10.3, 10.7], "optB88-vdW": [-0.23, 0.25, 9.9, 10.4, 10.7], "RPBE": [-0.23, 0.39, 8.5, 9.2, 9.7], "bonds_at_the_saddle": "Ru–C 2.69 Å", "log10_prefactor": 12.6}, {"step": "dmpd* + H* → Hdmpd*", "times": "2", "rev-vdW-DF2": [0.65, 0.83, 3.9, 5.5, 6.6], "r²SCAN+rVV10": [0.75, 0.89, 3.2, 4.9, 6.1], "optB88-vdW": [0.56, 0.86, 3.6, 5.2, 6.4], "RPBE": [0.43, 0.79, 4.3, 5.8, 6.9], "bonds_at_the_saddle": "C–H 1.53 Å", "log10_prefactor": 12.8}, {"step": "Hdmpd* → Hdmpd(g)", "times": "2", "rev-vdW-DF2": [3.23, 3.23, -15.3, -9.4, -5.2], "r²SCAN+rVV10": [3.68, 3.68, -20.1, -13.3, -8.6], "optB88-vdW": [3.18, 3.18, -14.7, -8.9, -4.8], "RPBE": [1.56, 1.56, 2.4, 5.3, 7.2], "log10_prefactor": 19.0}, {"step": "Ru* → Ru(s)", "reaction_energy_eV": {"rev-vdW-DF2": -0.42, "r²SCAN+rVV10": -0.42, "optB88-vdW": -0.39, "RPBE": -0.36}}]}, {"dose": "H2", "sum": "H2(g) → 2 H*", "steps": [{"step": "H2(g) → H2*", "rev-vdW-DF2": [-0.61, 0.0, 5.8, 5.7, 5.7], "r²SCAN+rVV10": [-0.76, 0.0, 5.8, 5.7, 5.7], "optB88-vdW": [-0.55, 0.0, 5.8, 5.7, 5.7], "RPBE": [-0.41, 0.0, 5.8, 5.7, 5.7]}, {"step": "H2* → 2 H*, with no saddle by assumption", "note": "Many starts of H2* fell apart as they relaxed on the learned potential PET-MAD, so the simulation lets it split and rejoin with no saddle, beside any path that has one. DFT didn't test that.", "reaction_energy_eV": {"rev-vdW-DF2": -0.68, "r²SCAN+rVV10": -0.75, "optB88-vdW": -0.67, "RPBE": -0.64}}]}]}, "competing_reactions": {"fastest_steps_of_each_reactant_and_ligand": {"Ru(dmpd)2*": [{"step": "Ru(dmpd)2* → Ru(CH3C(CH)CHC(CH2)CH3)(dmpd)* + H*", "rev-vdW-DF2": [-1.43, 0.11, 12.8, 12.8, 12.8], "r²SCAN+rVV10": [-1.58, 0.15, 12.4, 12.5, 12.6], "optB88-vdW": [-1.47, 0.13, 12.5, 12.6, 12.7], "RPBE": [-1.51, 0.09, 13.0, 13.0, 13.0], "bonds_at_the_saddle": "C–H 1.39 Å", "log10_prefactor": 13.8}, {"step": "Ru(dmpd)2* → Ru(dmpd)* + dmpd*", "values": "as above"}, {"step": "Ru(dmpd)2* → Ru(CH3C(CH2)CHC(CH2)CH2)(dmpd)* + H*", "rev-vdW-DF2": [-1.42, 0.75, 5.8, 7.0, 7.8], "r²SCAN+rVV10": [-1.6, 0.79, 5.4, 6.6, 7.5], "optB88-vdW": [-1.44, 0.78, 5.5, 6.7, 7.6], "RPBE": [-1.55, 0.64, 7.0, 7.9, 8.6], "bonds_at_the_saddle": "C–H 1.44 Å", "log10_prefactor": 13.6}, {"step": "Ru(dmpd)2* → Ru(dmpd)2(g)", "rev-vdW-DF2": [4.76, 4.76, -34.1, -25.0, -18.6], "r²SCAN+rVV10": [5.45, 5.45, -41.4, -31.0, -23.8], "optB88-vdW": [4.5, 4.5, -31.3, -22.7, -16.7], "RPBE": [1.31, 1.31, 2.7, 5.4, 7.2], "log10_prefactor": 16.9}], "O3*": [{"step": "O3* → O2* + O*, with no saddle by assumption", "note": "Many starts of O3* fell apart as they relaxed on the learned potential PET-MAD, so the simulation lets it split and rejoin with no saddle, beside any path that has one. DFT didn't test that.", "reaction_energy_eV": {"rev-vdW-DF2": -3.34, "r²SCAN+rVV10": -3.54, "optB88-vdW": -3.36, "RPBE": -3.2}}, {"step": "O3* → O2* + O*", "note": "Its lowest proposed path had no saddle. Any further barrier is the height of a pose on that path over the lowest one. In DFT further bonds parted beyond its top.", "rev-vdW-DF2": [-3.34, 10.1, 10.5, 10.7], "r²SCAN+rVV10": [-3.54, 10.0, 10.4, 10.7], "optB88-vdW": [-3.36, 0.18, 10.1, 10.5, 10.7], "RPBE": [-3.2, 0.33, 8.5, 9.2, 9.6], "log10_prefactor": 12.1}, {"step": "O3* → O3(g)", "rev-vdW-DF2": [4.0, 4.0, -26.2, -18.9, -13.8], "r²SCAN+rVV10": [4.37, 4.37, -30.1, -22.1, -16.5], "optB88-vdW": [4.08, 4.08, -27.0, -19.5, -14.3], "RPBE": [3.33, 3.33, -19.0, -13.0, -8.7], "log10_prefactor": 16.3}], "H2*": [{"step": "H2* → 2 H*, with no saddle by assumption", "values": "as above"}, {"step": "H2* → 2 H*", "rev-vdW-DF2": [-0.68, 0.11, 12.3, 12.5, 12.6], "r²SCAN+rVV10": [-0.75, 0.07, 12.7, 12.8, 12.8], "optB88-vdW": [-0.67, 0.12, 12.1, 12.3, 12.4], "RPBE": [-0.64, 0.13, 12.1, 12.2, 12.4], "bonds_at_the_saddle": "H–H 1.23 Å", "log10_prefactor": 13.4}, {"step": "H2* → H2(g)", "rev-vdW-DF2": [0.61, 0.61, 7.9, 9.0, 9.7], "r²SCAN+rVV10": [0.76, 0.76, 6.3, 7.6, 8.5], "optB88-vdW": [0.55, 0.55, 8.5, 9.5, 10.1], "RPBE": [0.41, 0.41, 10.0, 10.7, 11.1], "log10_prefactor": 14.3}], "dmpd*": [{"step": "dmpd* → CH3C(CH)CHC(CH2)CH3* + H*", "rev-vdW-DF2": [0.35, 0.79, 6.3, 7.6, 8.5], "r²SCAN+rVV10": [0.31, 0.82, 6.0, 7.3, 8.3], "optB88-vdW": [0.52, 0.83, 5.9, 7.3, 8.2], "RPBE": [0.62, 0.77, 6.6, 7.8, 8.7], "log10_prefactor": 14.5}, {"step": "dmpd* → CH3C(CH2)CHC(CH2)CH2* + H*", "rev-vdW-DF2": [-0.07, 0.77, 6.0, 7.2, 8.1], "r²SCAN+rVV10": [-0.17, 0.78, 5.9, 7.1, 8.0], "optB88-vdW": [0.03, 0.84, 5.2, 6.5, 7.5], "RPBE": [0.08, 0.9, 4.6, 6.0, 7.1], "log10_prefactor": 13.9}, {"step": "dmpd* + O* → CH3C(CH2)CHC(CH2)CH2* + OH*", "rev-vdW-DF2": [0.33, 1.76, -4.5, -1.5, 0.7], "r²SCAN+rVV10": [0.27, 1.8, -4.9, -1.8, 0.4], "optB88-vdW": [0.4, 1.83, -5.2, -2.0, 0.2], "RPBE": [0.41, 2.05, -7.5, -4.0, -1.5], "log10_prefactor": 14.0}]}, "the_precursor_alone": {"about": "One dose and purge of the precursor on the clean face at 400 °C, in rev-vdW-DF2's simulation.", "gases_given_off_less_taken_up_per_nm2": {"H2(g)": 14, "Ru(dmpd)2(g)": -1.4, "Hdmpd(g)": 0.16}, "left_on_each_nm2": {"C2*": 8.9}, "one_of_its_routes": "Ru(dmpd)2(g) → Ru(s) + 11 H2(g) + 7 C2*", "steps": [{"step": "Ru(dmpd)2(g) → Ru(dmpd)2*", "values": "as above"}, {"step": "Ru(dmpd)2* → Ru(CH3C(CH)CHC(CH2)CH3)(dmpd)* + H*", "values": "as above"}, {"step": "Ru(CH3C(CH)CHC(CH2)CH3)(dmpd)* → Ru(dmpd)* + CH3C(CH)CHC(CH2)CH3*", "rev-vdW-DF2": [-0.47, 1.1, 1.9, 4.0, 5.5], "r²SCAN+rVV10": [-0.51, 1.23, 0.6, 2.9, 4.5], "optB88-vdW": [-0.4, 1.08, 2.2, 4.2, 5.6], "RPBE": [-0.64, 0.8, 5.1, 6.6, 7.7], "bonds_at_the_saddle": "Ru–C 3.05 Å", "log10_prefactor": 13.7}, {"step": "Ru(dmpd)* → Ru* + dmpd*", "values": "as above"}, {"step": "dmpd* → CH3C(CH)CHC(CH2)CH3* + H*", "values": "as above"}, {"step": "CH3C(CH)CHC(CH2)CH3* → CH3C(CH)CHC(CH)CH3* + H*", "times": "2", "rev-vdW-DF2": [-0.36, 0.34, 9.5, 10.1, 10.5], "r²SCAN+rVV10": [-0.39, 0.37, 9.2, 9.8, 10.3], "optB88-vdW": [-0.4, 0.32, 9.7, 10.2, 10.6], "RPBE": [-0.4, 0.32, 9.8, 10.3, 10.7], "bonds_at_the_saddle": "C–H 1.59 Å", "log10_prefactor": 13.1}, {"step": "CH3C(CH)CHC(CH)CH3* → CH3C(C)CHC(CH)CH3* + H*", "times": "2", "rev-vdW-DF2": [-0.78, 0.25, 11.8, 12.1, 12.3], "r²SCAN+rVV10": [-0.95, 0.25, 11.8, 12.1, 12.3], "optB88-vdW": [-0.5, 0.37, 10.5, 11.0, 11.4], "RPBE": [-0.29, 0.34, 10.9, 11.3, 11.6], "bonds_at_the_saddle": "C–H 1.44 Å", "log10_prefactor": 14.3}, {"step": "CH3C(C)CHC(CH)CH3* → CH3C(CH)CHC(C)CH2* + H*", "times": "2", "rev-vdW-DF2": [-0.34, 0.08, 12.6, 12.7, 12.7], "r²SCAN+rVV10": [-0.32, 0.08, 12.6, 12.7, 12.7], "optB88-vdW": [-0.48, 0.12, 12.2, 12.3, 12.4], "RPBE": [-0.63, 0.12, 12.2, 12.3, 12.4], "bonds_at_the_saddle": "C–H 1.42 Å", "log10_prefactor": 13.4}, {"step": "CH3C(CH)CHC(C)CH2* → CH3C(C)CHC(C)CH2* + H*", "times": "2", "rev-vdW-DF2": [-0.95, 0.59, 8.1, 9.0, 9.7], "r²SCAN+rVV10": [-1.08, 0.63, 7.7, 8.7, 9.4], "optB88-vdW": [-0.85, 0.65, 7.5, 8.5, 9.2], "RPBE": [-0.65, 0.65, 7.5, 8.5, 9.2], "bonds_at_the_saddle": "C–H 1.66 Å", "log10_prefactor": 14.2}, {"step": "CH3C(C)CHC(C)CH2* → CH3C(C)CH* + CH2CC*", "times": "2", "rev-vdW-DF2": [0.24, 1.2, 1.1, 3.3, 4.9], "r²SCAN+rVV10": [0.21, 1.31, -0.1, 2.3, 4.0], "optB88-vdW": [1.14, 1.6, 3.8, 5.3], "RPBE": [0.02, 1.06, 2.5, 4.5, 5.9], "bonds_at_the_saddle": "C–C 2.06 Å", "log10_prefactor": 13.8}, {"step": "CH3C(C)CH* → CH2C(C)CH* + H*", "times": "2", "rev-vdW-DF2": [0.26, 0.79, 5.4, 6.6, 7.5], "r²SCAN+rVV10": [0.2, 0.78, 5.5, 6.7, 7.6], "optB88-vdW": [0.32, 0.89, 4.4, 5.8, 6.8], "RPBE": [0.4, 0.94, 3.8, 5.3, 6.4], "bonds_at_the_saddle": "C–H 1.50 Å", "log10_prefactor": 13.6}, {"step": "CH2C(C)CH* → CH2C(C)C* + H*", "times": "2", "rev-vdW-DF2": [-0.11, 0.54, 9.0, 9.8, 10.3], "r²SCAN+rVV10": [-0.21, 0.5, 9.4, 10.1, 10.6], "optB88-vdW": [-0.01, 0.66, 7.7, 8.7, 9.4], "RPBE": [0.01, 0.69, 7.4, 8.5, 9.2], "bonds_at_the_saddle": "C–H 1.65 Å", "log10_prefactor": 14.5}, {"step": "CH2C(C)C* → CHC(C)C* + H*", "times": "2", "rev-vdW-DF2": [0.63, 1.08, 3.4, 5.1, 6.3], "r²SCAN+rVV10": [0.61, 1.11, 3.1, 4.9, 6.1], "optB88-vdW": [0.7, 1.19, 2.2, 4.2, 5.5], "RPBE": [0.7, 1.22, 2.0, 4.0, 5.3], "bonds_at_the_saddle": "C–H 1.72 Å", "log10_prefactor": 14.7}, {"step": "CHC(C)C* → CHCC* + C*", "times": "2", "rev-vdW-DF2": [-1.18, 0.61, 7.2, 8.3, 9.1], "r²SCAN+rVV10": [-1.29, 0.68, 6.5, 7.8, 8.6], "optB88-vdW": [-1.16, 0.69, 6.4, 7.6, 8.5], "RPBE": [-1.2, 0.67, 6.6, 7.8, 8.6], "bonds_at_the_saddle": "C–C 1.91 Å", "log10_prefactor": 13.7}, {"step": "CH2CC* → CHCC* + H*", "times": "2", "rev-vdW-DF2": [0.16, 0.85, 5.6, 7.0, 8.0], "r²SCAN+rVV10": [0.1, 0.86, 5.6, 7.0, 8.0], "optB88-vdW": [0.21, 0.94, 4.7, 6.3, 7.4], "RPBE": [0.24, 0.93, 4.9, 6.4, 7.5], "bonds_at_the_saddle": "C–H 1.56 Å", "log10_prefactor": 14.5}, {"step": "CHCC* → C2* + CH*", "times": "4", "rev-vdW-DF2": [-0.59, 1.07, 2.0, 3.9, 5.2], "r²SCAN+rVV10": [-0.72, 1.1, 1.6, 3.6, 5.0], "optB88-vdW": [-0.48, 1.13, 1.3, 3.3, 4.8], "RPBE": [-0.44, 1.18, 0.7, 2.9, 4.4], "bonds_at_the_saddle": "C–C 2.01 Å", "log10_prefactor": 13.3}, {"step": "CH* → C* + H*", "times": "4", "rev-vdW-DF2": [-0.01, 0.87, 5.1, 6.5, 7.5], "r²SCAN+rVV10": [-0.07, 0.88, 5.0, 6.5, 7.5], "optB88-vdW": [0.03, 0.93, 4.4, 6.0, 7.1], "RPBE": [0.01, 0.92, 4.6, 6.1, 7.2], "bonds_at_the_saddle": "C–H 1.57 Å", "log10_prefactor": 14.2}, {"step": "2 C* → C2*", "times": "3", "rev-vdW-DF2": [-0.15, 1.61, -4.4, -1.4, 0.7], "r²SCAN+rVV10": [-0.09, 1.7, -5.4, -2.3, 0.0], "optB88-vdW": [-0.25, 1.46, -2.9, -0.1, 1.8], "RPBE": [-0.17, 1.54, -3.7, -0.8, 1.2], "bonds_at_the_saddle": "C–C 2.25 Å", "log10_prefactor": 12.7}, {"step": "2 H* → H2*, with no saddle by assumption", "times": "11", "note": "Many starts of H2* fell apart as they relaxed on the learned potential PET-MAD, so the simulation lets it split and rejoin with no saddle, beside any path that has one. DFT didn't test that.", "reaction_energy_eV": {"rev-vdW-DF2": 0.68, "r²SCAN+rVV10": 0.75, "optB88-vdW": 0.67, "RPBE": 0.64}}, {"step": "H2* → H2(g)", "times": "11", "values": "as above"}, {"step": "Ru* → Ru(s)", "values": "as above"}]}, "by_thermodynamics": {"about": "Each reactant's most favourable overall reaction by itself or with the film, whatever its rate, among the calculated solids and this network's gases, by rev-vdW-DF2's free energy at 300 °C.", "Ru(dmpd)2": {"reaction": "Ru(dmpd)2(g) → Ru(s) + 17/2 C(s) + 11/2 CH4(g)", "electronic energy, and free energy at 200, 300 and 400 °C with each gas at 1 bar, in eV": {"rev-vdW-DF2": [-5.66, -8.75, -9.32, -9.88], "r²SCAN+rVV10": [-5.77, -8.85, -9.43, -9.98], "optB88-vdW": [-5.76, -8.85, -9.42, -9.97], "RPBE": [-5.35, -8.43, -9.01, -9.56]}, "agreement": "The functionals agree on the sign at 300 °C, where they differ by up to 0.42 eV, or 5% of its mean size."}, "O3": {"reaction": "3/2 Ru(s) + O3(g) → 3/2 RuO2(s)", "electronic energy, and free energy at 200, 300 and 400 °C with each gas at 1 bar, in eV": {"rev-vdW-DF2": [-6.59, -5.51, -5.3, -5.09], "r²SCAN+rVV10": [-7.4, -6.32, -6.11, -5.9], "optB88-vdW": [-7.05, -5.96, -5.75, -5.54], "RPBE": [-5.23, -4.15, -3.94, -3.73]}, "agreement": "The functionals agree on the sign at 300 °C, where they differ by up to 2.17 eV, or 41% of its mean size."}, "H2": "none"}, "decomposition_in_the_gas": {"method": "Single points in Gaussian bases in our DFT code, on PBE0-D3(BJ) structures, for the single steps that a search with the learned potential OrbMol-v2 found likeliest. Saddles have transition-state theory's rates, and bonds that break without one a ceiling, from rejoining at every collision. The rates are for 10 Pa of the vapour in 100 Pa of N2, and are forward ones alone, so less is lost where the products rejoin. Surfaces, chains and routes of several steps aren't counted, and can be far faster. Against 5 measured rates of silanes' and aluminium alkyls' eliminations at high pressure, the rates were off by a mean factor of 18.1 in ωB97M-V, 19.8 in PBE0-D3(BJ) and 86.0 in r²SCAN-D4. As free-energy barriers, in ωB97M-V, 8 differences between them of over 0.2 eV (0.68 on average) were 29% off, and 100% had the right sign. So ωB97M-V missed our pass mark (tenfold, with differences under 50% off and 85% right in sign). No transition metal's rate was checked, nor the slowing at low pressure. These rates aren't in the simulation.", "Ru(dmpd)2": {"fastest_at_400_°C": "Ru(dmpd)2 → Ru(CH3C(CH2)CHC(CH2)CH2) + Hdmpd", "log10 of a ceiling on the calculated channels' forward rate per second at 200, 300 and 400 °C": {"ωB97M-V": [-21.6, -14.0, -8.7], "PBE0-D3(BJ)": [-21.3, -13.8, -8.5], "r²SCAN-D4": [-21.9, -14.2, -8.9], "ωB97M(2)": [-26.0, -18.2, -12.5], "CCSD(T)": [-24.2, -16.2, -10.5]}}, "O3": {"fastest_at_400_°C": "O3 → O2 + O", "log10 of a ceiling on the calculated channels' forward rate per second at 200, 300 and 400 °C": {"ωB97M-V": [0.5, 1.8, 2.7], "PBE0-D3(BJ)": [0.5, 1.8, 2.7], "r²SCAN-D4": [-1.4, 0.2, 1.4], "ωB97M(2)": [0.3, 1.6, 2.5], "CCSD(T)": [-1.6, 0.1, 1.3]}}, "H2": {"fastest_at_400_°C": "H2 → 2 H", "log10 of a ceiling on the calculated channels' forward rate per second at 200, 300 and 400 °C": {"ωB97M-V": [-39.8, -31.6, -25.8], "PBE0-D3(BJ)": [-38.0, -30.1, -24.5], "r²SCAN-D4": [-39.4, -31.3, -25.6], "ωB97M(2)": [-39.8, -31.6, -25.8], "CCSD(T)": [-40.2, -31.9, -26.1]}}}}, "simulated_growth": {"about": "Simulated every 25 °C. Growth is the metal's atoms a nm² in the last cycle, and counts from 0.15. It's unlimited, as in chemical vapour deposition, if it's over 30 or if a dose of the precursor by itself still deposits over a quarter as much after 200 to 1,900 s of it, on the shared steps, which lack any traps or routes that this cycle's add. That deposit may then still be changing, by tenfold or more. What one reactant deposits otherwise is named at about that share, and etching is a net loss of the metal. Such rates assume an endless supply of gas. Self-limited growth needn't be saturated, since the cycle may clear the residues that stop a reactant by itself. A window is where growth is self-limited, the metal's share of the deposit is within 9 at.% of the film's, the precursor doesn't go on depositing with its residues, and no foreign solid is named. One is named only if it's favoured at the end of every dose (in unlimited growth, of the precursor's), among the elements and the incomplete set of compounds, nearly all binary, that were calculated. The face also has to hold over one atom a nm² of each of its foreign elements, even if only in whole ligands, so a solid may be favoured within a window too. Of several, the one that gains most for each of its atoms is named, though another may be more stable. Where the cycles swing, and no solid passes that test in all of them, one that passes it in over half of them is named. Wherever growth passed those tests as self-limited, up to five cycles were also run with the precursor's dose 100 times as long, and likewise with that of any co-reactant with Al or Zn. The precursor's part of a deposit is its metal, and that co-reactant's is all the rest. Unless that part was then under 4.5 atoms a nm², or under 7.5 times the usual growth, whole runs followed with the dose 10 and 100 times as long, and one that swings gives its mean. A rise from one length to the next is steep if each usual dose's length adds over 0.15 atoms a nm², and over a quarter of the usual growth. Growth doesn't count as self-limited where that part passes 45 atoms a nm² (80 for the precursor on a metal, with a co-reactant of Si or B, or with one of Al or Zn where the precursor alone deposits under 0.15) with or after a steep rise, even if it then levels off. Where the hundredfold dose gave under 45, but over 13.5 and over 22.5 times the usual growth, a dose 1,000 times as long was run too, which counts only if its own rise is steep. All those runs start from the clean face, which a longer dose can poison sooner, so a rise can be missed. The amounts are given up to 400 °C, and not for the further runs. All four functionals put every checked deposition from a halide, a carbonyl or RuO4 too far uphill, by about half of its enthalpy's mean size, so a lack of growth, or etching, may be false even where they agree.", "doubt": "In the model all sites are alike, and each fragment and top has the best place that was found, so on this face every site can act as the step's edge, and the terraces have no paths of their own. As the precursor lands, a ligand already lets go of much of its hold on the metal, so its binding includes that, and its first barriers aren't those of the whole molecule. Whether a search finds such a form is partly chance, and can make similar precursors' binding differ by over 2 eV. The precursor's carbon has no sink in the model's main runs, so any that stays shuts the face, and limits the growth by assumption. A lack of deposition by the precursor alone, or a window's upper end, is therefore no sign that it's stable. In the other limit, if its carbon can also become graphite with no barrier, which may be too easy, the precursor alone first goes on depositing at 175 °C in rev-vdW-DF2. Only bare C atoms and chains become graphite, so any other fragments can jam the face, and delay that by over 100 K. RuO2 or RuO3 leaves as fast as its vapour pressure in the model allows at 550 to 650 °C in rev-vdW-DF2; 600 to 650 °C in r²SCAN+rVV10; 525 to 650 °C in optB88-vdW; 400 to 600 °C in RPBE. That rate is an upper bound, and the pressure can be several powers of ten off, so any etching, onset or end of growth there is unsure. Up to 400 °C the film is etched as RuO4 in only some functionals (250 to 400 °C in RPBE), so that may be their error.", "rev-vdW-DF2": {"outcomes": {"50 to 75 °C": "no growth of Ru", "100 to 475 °C": "self-limited growth", "500 to 650 °C": "etching"}, "°C": [100, 150, 200, 250, 300, 350, 400], "Ru in a cycle": [0.62, 6.7, 5.8, 4.4, 3.1, 1.8, 1.3], "Ru from the precursor alone, with no sink for its carbon": [0.0058, 0, 0, 0, 0, 0, 0], "Ru from the precursor alone, if its residues can form solids, and its carbon graphite, with no barrier": [0.0087, 0, 6.5, 6.1, 17, 140, 960], "C left in broken ligands by its first dose": [10, 17, 17, 17, 18, 18, 18], "at_75_°C_where_the_cycles_give_no_growth": {"left_on_each_nm2": {"H*": 5.9, "O*": 3.0, "CH2C(C)CH2*": 2.6, "CHCC*": 1.2}, "most_limiting_step": "H* + O* → OH*, in the dose and purge of H2. Its barrier on the bare face is 1.27 eV. Made ten times faster both ways, it raises the growth a few cycles later from 0.0034 to 0.028, the most of 24 tried that pile up no residue. Over the last 20 of 200 more cycles the mean growth is 0.07 with that haste, and 0.00014 without."}}, "r²SCAN+rVV10": {"outcomes": {"50 °C": "self-limited growth", "75 to 100 °C": "no growth of Ru", "125 to 500 °C": "self-limited growth", "525 to 650 °C": "etching"}, "°C": [100, 150, 200, 250, 300, 350, 400], "Ru in a cycle": [0.0075, 1.6, 5.9, 4.8, 4.1, 3.4, 2.2], "Ru from the precursor alone, with no sink for its carbon": [0.016, 0, 0, 0, 0, 0, 0], "Ru from the precursor alone, if its residues can form solids, and its carbon graphite, with no barrier": [0.012, 0, 0.099, 5.6, 7.2, 28, 200], "C left in broken ligands by its first dose": [8.2, 12, 18, 18, 18, 18, 18]}, "optB88-vdW": {"outcomes": {"50 °C": "self-limited growth", "75 to 100 °C": "no growth of Ru", "125 to 475 °C": "self-limited growth", "500 to 650 °C": "etching"}, "°C": [100, 150, 200, 250, 300, 350, 400], "Ru in a cycle": [0.0074, 7.5, 5.9, 4.1, 2.4, 1.5, 1.1], "Ru from the precursor alone, with no sink for its carbon": [0, 0, 0, 0, 0, 0, 0], "Ru from the precursor alone, if its residues can form solids, and its carbon graphite, with no barrier": [0, 0.014, 6.3, 4.8, 8.6, 65, 480], "still_changing_in_the_last_cycle": "50 and 100 °C", "earlier_cycles_that_did_grow_where_the_last_doesn't,_if_ten_or_more": {"75 °C": 16}, "where_the_layer_swings_from_cycle_to_cycle_so_that_the_last_ones'_mean_is_given": "150 °C", "C left in broken ligands by its first dose": [17, 18, 18, 18, 18, 18, 18]}, "RPBE": {"outcomes": {"50 °C": "no growth of Ru, with solid RuO2 favoured", "75 to 100 °C": "no growth of Ru", "125 to 225 °C": "self-limited growth", "250 to 650 °C": "etching"}, "°C": [100, 150, 200, 250, 300, 350, 400], "Ru in a cycle": [0, 1.4, 1.2, -0.2, -170, -2800, -22000], "Ru from the precursor alone, with no sink for its carbon": [0, 0, 0, 0, 0, 0, 0], "Ru from the precursor alone, if its residues can form solids, and its carbon graphite, with no barrier": [0, 0, 0.61, 1.7, 8.5, 390, 1000], "C left in broken ligands by its first dose": [18, 18, 17, 17, 17, 16, 13], "at_100_°C_where_the_cycles_give_no_growth": {"left_on_each_nm2": {"O*": 6.3, "CHCC*": 2.2, "CH2C(C)CH2*": 1.9, "H*": 0.54}}}, "rev-vdW-DF2, if every adsorbate crowds every other": {"50 to 75 °C": "no growth of Ru", "100 °C": "no growth of Ru, with solid RuO2 favoured", "125 to 150 °C": "no growth of Ru, with solid C favoured", "175 °C": "no growth of Ru", "200 °C": "self-limited growth", "225 °C": "self-limited growth, with solid C favoured", "250 to 475 °C": "self-limited growth", "500 to 650 °C": "etching"}}, "one_simulated_cycle": {"about": "Cycle 3 of rev-vdW-DF2's simulation at 250 °C, on each nm². Only the largest amounts are given.", "doses": [{"dose": "Ru(dmpd)2", "gases_given_off_less_taken_up": {"H2(g)": 11, "Hdmpd(g)": 6.2, "Ru(dmpd)2(g)": -4.4, "CO(g)": 1.2}, "left_after_its_purge": {"C2*": 6.9, "CHCC*": 0.84, "C*": 0.23, "CH2C(C)CCCH*": 0.077, "H*": 0.077}}, {"dose": "O3", "gases_given_off_less_taken_up": {"O2(g)": 25000000, "O3(g)": -17000000, "CO2(g)": 17, "H2O(g)": 0.58}, "left_after_its_purge": {"O*": 16}}, {"dose": "H2", "gases_given_off_less_taken_up": {"H2(g)": -15, "H2O(g)": 15}, "left_after_its_purge": {"O*": 1.3}}]}, "simulated_window_up_to_400_°C": {"rev-vdW-DF2": "100 to 400 °C", "r²SCAN+rVV10": "50 and 125 to 400 °C", "optB88-vdW": "50 and 125 to 400 °C", "RPBE": "125 to 225 °C", "agreement": "All have one, and share 125 to 225 °C.", "rev-vdW-DF2, if every adsorbate crowds every other": "200 and 250 to 400 °C", "what the precursor's own deposition leaves of each window if its carbon can also become graphite with no barrier": {"rev-vdW-DF2": "100 to 175 °C", "r²SCAN+rVV10": "50 and 125 to 225 °C", "optB88-vdW": "50 and 125 to 175 °C", "RPBE": "125 to 175 °C"}, "caveat": "Within rev-vdW-DF2's window, a long dose of the precursor by itself favours solid C. It might go on decomposing on that solid, which the model can't show, so a real window may end far lower.", "solids_within_a_cycle": "At 250 °C rev-vdW-DF2 favours solid C after Ru(dmpd)2, by 0.74 eV an atom; and RuO2 after O3, by 0.72 eV an atom. The model keeps such atoms on top, for another dose to remove, so a real film may be less pure, or that solid."}}